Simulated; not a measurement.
{"material": "amorphous La₀.₆Si₀.₄O₁.₄₆N₀.₁₆ on 4H-SiC", "family": "amorphous insulators on GaN and silicon carbide", "design": {"channel": "4H-SiC", "host": "La", "guest": "Si", "share": 0.4, "nitrogen": 0.1}, "what": "one periodic stack of amorphous La₀.₆Si₀.₄O₁.₄₆N₀.₁₆ and 4H-SiC(0001), with two interfaces", "formula": "La21C120H24N7O61Si134", "method": "Quenched from the melt with the learned potential PET-MAD, and partly relaxed in r²SCAN with the channel's inner planes held. The barriers use this stack's line-up, HSE06 edges for the channel, and dielectric-dependent PBE0 edges for the vibrating glass. The channel is two mirrored halves, whose backs are capped with hydrogen and face each other across a gap.", "check_against_measurements": {"summary": "Barriers for holes were compared with 18 photoemission values from three groups, mostly of simple oxides on GaN. A change of insulator within one group's values was 0.63 eV off, against 1.03 eV for predicting no change, but among the metal oxides alone it was hardly better than predicting no change. Barriers for electrons failed the same check (1.6 eV off, no better than no change), and oxynitrides, the interface's own dipole and the other properties are unchecked.", "properties": {"barrier for holes": {"bar": "missed, with an error in a change of 0.63 eV, where 0.5 was allowed and predicting no change gives 1.03", "least_change_taken_as_resolved": "0.65 eV"}}, "failed": {"barrier for electrons": "an error in a change of 1.63 eV, against a bar of 0.50 and 1.60 for predicting no change"}}, "known_limit": "Against 12 measured cases on GaN and SiC, ten of this method's conduction edges were within about 0.8 eV, as often high as low. MgO's was about 3 eV too low, and that of an oxide of Al and Ti 1.5 eV too high. So a change in the barrier for electrons between insulators was no better than predicting none.", "caveats": ["By our own rule, a cell is partly crystallised if its cations' strongest Bragg peak is over half a perfect crystal's. Glassy ones have 0.15 to 0.4 of it, and some lie between.", "The hybrid's gaps of these glasses can miss those of real films by about 2 eV either way. Silica's is 9.9 eV against a measured 8.9 (Afanas'ev and Stesmans, 2000), and MgO's barriers on GaN are 2.3 eV for holes and 0.1 for electrons, against a measured 1.2 and 2.8 (Supardan and colleagues, 2019)."], "quench_ps": 13.8, "partly_crystallised": false, "strongest_bragg_peak_of_the_cations": 0.185, "barriers_ev": {"electrons": 1.607, "holes": 0.614}, "r2scan_gap_at_one_k_point_ev": 1.072, "largest_force_left_ev_angstrom": 0.06, "structure_from_learned_potential": {"lattice_angstrom": [[9.228, 5.328, 0.0], [-9.228, 5.328, 0.0], [0.0, 0.0, 45.209]], "sites_fractional": [["Si", 0.9981, 0.5073, 0.6053], ["Si", 0.168, 0.8406, 0.6065], ["Si", 0.002, 0.0047, 0.6058], ["Si", 0.1623, 0.3336, 0.607], ["Si", 0.332, 0.6706, 0.6084], ["Si", 0.3317, 0.1752, 0.6085], ["Si", 0.5025, 0.5016, 0.6069], ["Si", 0.6646, 0.8401, 0.606], ["Si", 0.4991, 0.0048, 0.6058], ["Si", 0.6702, 0.3392, 0.6046], ["Si", 0.8336, 0.672, 0.6037], ["Si", 0.8316, 0.1695, 0.6063], ["C", 0.1673, 0.6711, 0.5929], ["C", 0.3346, 0.0085, 0.5935], ["C", 0.1667, 0.1709, 0.5919], ["C", 0.3331, 0.5018, 0.5945], ["C", 0.4975, 0.8364, 0.5924], ["C", 0.5005, 0.3357, 0.5929], ["C", 0.6644, 0.672, 0.593], ["C", 0.8335, 0.0036, 0.5926], ["C", 0.6669, 0.1703, 0.5921], ["C", 0.8334, 0.5049, 0.5902], ["C", 0.0006, 0.8383, 0.592], ["C", 0.9979, 0.3377, 0.5935], ["Si", 0.167, 0.6675, 0.5508], ["Si", 0.3336, 0.002, 0.551], ["Si", 0.1671, 0.1674, 0.5505], ["Si", 0.3332, 0.5001, 0.5513], ["Si", 0.4991, 0.8334, 0.5506], ["Si", 0.4993, 0.3332, 0.5506], ["Si", 0.6657, 0.6676, 0.5504], ["Si", 0.8334, 0.0005, 0.5505], ["Si", 0.6667, 0.1671, 0.5502], ["Si", 0.8336, 0.5007, 0.5494], ["Si", 0.0005, 0.8344, 0.5502], ["Si", 0.9995, 0.3338, 0.5507], ["C", 0.1667, 0.5, 0.5367], ["C", 0.3333, 0.8333, 0.5367], ["C", 0.1667, 1.0, 0.5367], ["C", 0.3333, 0.3333, 0.5367], ["C", 0.5, 0.6667, 0.5367], ["C", 0.5, 0.1667, 0.5367], ["C", 0.6667, 0.5, 0.5367], ["C", 0.8333, 0.8333, 0.5367], ["C", 0.6667, 1.0, 0.5367], ["C", 0.8333, 0.3333, 0.5367], ["C", 0.0, 0.6667, 0.5367], ["C", 0.0, 0.1667, 0.5367], ["Si", 0.1667, 0.5, 0.4948], ["Si", 0.3333, 0.8333, 0.4948], ["Si", 0.1667, 1.0, 0.4948], ["Si", 0.3333, 0.3333, 0.4948], ["Si", 0.5, 0.6667, 0.4948], ["Si", 0.5, 0.1667, 0.4948], ["Si", 0.6667, 0.5, 0.4948], ["Si", 0.8333, 0.8333, 0.4948], ["Si", 0.6667, 1.0, 0.4948], ["Si", 0.8333, 0.3333, 0.4948], ["Si", 0.0, 0.6667, 0.4948], ["Si", 0.0, 0.1667, 0.4948], ["C", 0.1667, 0.6667, 0.4808], ["C", 0.3333, 0.0, 0.4808], ["C", 0.1667, 0.1667, 0.4808], ["C", 0.3333, 0.5, 0.4808], ["C", 0.5, 0.8333, 0.4808], ["C", 0.5, 0.3333, 0.4808], ["C", 0.6667, 0.6667, 0.4808], ["C", 0.8333, 0.0, 0.4808], ["C", 0.6667, 0.1667, 0.4808], ["C", 0.8333, 0.5, 0.4808], ["C", 0.0, 0.8333, 0.4808], ["C", 0.0, 0.3333, 0.4808], ["Si", 0.1667, 0.6667, 0.4391], ["Si", 0.3333, 0.0, 0.4391], ["Si", 0.1667, 0.1667, 0.4391], ["Si", 0.3333, 0.5, 0.4391], ["Si", 0.5, 0.8333, 0.4391], ["Si", 0.5, 0.3333, 0.4391], ["Si", 0.6667, 0.6667, 0.4391], ["Si", 0.8333, 0.0, 0.4391], ["Si", 0.6667, 0.1667, 0.4391], ["Si", 0.8333, 0.5, 0.4391], ["Si", 0.0, 0.8333, 0.4391], ["Si", 0.0, 0.3333, 0.4391], ["C", 1.0, 0.5, 0.4253], ["C", 0.1667, 0.8333, 0.4253], ["C", 0.0, 0.0, 0.4253], ["C", 0.1667, 0.3333, 0.4253], ["C", 0.3333, 0.6667, 0.4253], ["C", 0.3333, 0.1667, 0.4253], ["C", 0.5, 0.5, 0.4253], ["C", 0.6667, 0.8333, 0.4253], ["C", 0.5, 1.0, 0.4253], ["C", 0.6667, 0.3333, 0.4253], ["C", 0.8333, 0.6667, 0.4253], ["C", 0.8333, 0.1667, 0.4253], ["Si", 1.0, 0.5, 0.3834], ["Si", 0.1667, 0.8333, 0.3834], ["Si", 0.0, 0.0, 0.3834], ["Si", 0.1667, 0.3333, 0.3834], ["Si", 0.3333, 0.6667, 0.3834], ["Si", 0.3333, 0.1667, 0.3834], ["Si", 0.5, 0.5, 0.3834], ["Si", 0.6667, 0.8333, 0.3834], ["Si", 0.5, 1.0, 0.3834], ["Si", 0.6667, 0.3333, 0.3834], ["Si", 0.8333, 0.6667, 0.3834], ["Si", 0.8333, 0.1667, 0.3834], ["C", 0.1667, 0.6667, 0.3694], ["C", 0.3333, 0.0, 0.3694], ["C", 0.1667, 0.1667, 0.3694], ["C", 0.3333, 0.5, 0.3694], ["C", 0.5, 0.8333, 0.3694], ["C", 0.5, 0.3333, 0.3694], ["C", 0.6667, 0.6667, 0.3694], ["C", 0.8333, 0.0, 0.3694], ["C", 0.6667, 0.1667, 0.3694], ["C", 0.8333, 0.5, 0.3694], ["C", 0.0, 0.8333, 0.3694], ["C", 0.0, 0.3333, 0.3694], ["H", 0.1667, 0.6667, 0.3458], ["H", 0.3333, 0.0, 0.3458], ["H", 0.1667, 0.1667, 0.3458], ["H", 0.3333, 0.5, 0.3458], ["H", 0.5, 0.8333, 0.3458], ["H", 0.5, 0.3333, 0.3458], ["H", 0.6667, 0.6667, 0.3458], ["H", 0.8333, 0.0, 0.3458], ["H", 0.6667, 0.1667, 0.3458], ["H", 0.8333, 0.5, 0.3458], ["H", 0.0, 0.8333, 0.3458], ["H", 0.0, 0.3333, 0.3458], ["Si", 0.0018, 0.502, 0.999], ["Si", 0.1684, 0.8344, 0.0016], ["Si", 0.0083, 0.0017, 0.9986], ["Si", 0.1732, 0.3319, 0.0011], ["Si", 0.3333, 0.669, 0.0016], ["Si", 0.3358, 0.1677, 0.002], ["Si", 0.5026, 0.5017, 0.0002], ["Si", 0.6672, 0.8331, 0.9981], ["Si", 0.5031, 0.0002, 0.9995], ["Si", 0.6704, 0.3313, 0.9988], ["Si", 0.8346, 0.6689, 0.9991], ["Si", 0.8422, 0.169, 0.9988], ["C", 0.1668, 0.6675, 0.0151], ["C", 0.3363, 0.9998, 0.0143], ["C", 0.1688, 0.1655, 0.0154], ["C", 0.3367, 0.5028, 0.0141], ["C", 0.502, 0.8338, 0.0139], ["C", 0.5046, 0.3353, 0.0137], ["C", 0.6683, 0.668, 0.0136], ["C", 0.8377, 0.9996, 0.0124], ["C", 0.6715, 0.166, 0.0133], ["C", 0.8345, 0.5006, 0.0131], ["C", 0.0019, 0.8338, 0.0139], ["C", 0.0052, 0.3362, 0.0135], ["Si", 0.1662, 0.6666, 0.0562], ["Si", 0.3338, 0.0003, 0.056], ["Si", 0.1667, 0.166, 0.0563], ["Si", 0.3341, 0.5007, 0.0559], ["Si", 0.5007, 0.8337, 0.0555], ["Si", 0.5007, 0.3335, 0.0556], ["Si", 0.667, 0.6671, 0.0553], ["Si", 0.8341, 0.9999, 0.0547], ["Si", 0.6679, 0.1666, 0.0552], ["Si", 0.8334, 0.5, 0.0551], ["Si", 0.9999, 0.8334, 0.0556], ["Si", 0.0004, 0.3337, 0.0553], ["C", 0.1667, 0.5, 0.0695], ["C", 0.3333, 0.8333, 0.0695], ["C", 0.1667, 1.0, 0.0695], ["C", 0.3333, 0.3333, 0.0695], ["C", 0.5, 0.6667, 0.0695], ["C", 0.5, 0.1667, 0.0695], ["C", 0.6667, 0.5, 0.0695], ["C", 0.8333, 0.8333, 0.0695], ["C", 0.6667, 1.0, 0.0695], ["C", 0.8333, 0.3333, 0.0695], ["C", 0.0, 0.6667, 0.0695], ["C", 0.0, 0.1667, 0.0695], ["Si", 0.1667, 0.5, 0.1114], ["Si", 0.3333, 0.8333, 0.1114], ["Si", 0.1667, 1.0, 0.1114], ["Si", 0.3333, 0.3333, 0.1114], ["Si", 0.5, 0.6667, 0.1114], ["Si", 0.5, 0.1667, 0.1114], ["Si", 0.6667, 0.5, 0.1114], ["Si", 0.8333, 0.8333, 0.1114], ["Si", 0.6667, 1.0, 0.1114], ["Si", 0.8333, 0.3333, 0.1114], ["Si", 0.0, 0.6667, 0.1114], ["Si", 0.0, 0.1667, 0.1114], ["C", 0.1667, 0.6667, 0.1253], ["C", 0.3333, 0.0, 0.1253], ["C", 0.1667, 0.1667, 0.1253], ["C", 0.3333, 0.5, 0.1253], ["C", 0.5, 0.8333, 0.1253], ["C", 0.5, 0.3333, 0.1253], ["C", 0.6667, 0.6667, 0.1253], ["C", 0.8333, 0.0, 0.1253], ["C", 0.6667, 0.1667, 0.1253], ["C", 0.8333, 0.5, 0.1253], ["C", 0.0, 0.8333, 0.1253], ["C", 0.0, 0.3333, 0.1253], ["Si", 0.1667, 0.6667, 0.1671], ["Si", 0.3333, 0.0, 0.1671], ["Si", 0.1667, 0.1667, 0.1671], ["Si", 0.3333, 0.5, 0.1671], ["Si", 0.5, 0.8333, 0.1671], ["Si", 0.5, 0.3333, 0.1671], ["Si", 0.6667, 0.6667, 0.1671], ["Si", 0.8333, 0.0, 0.1671], ["Si", 0.6667, 0.1667, 0.1671], ["Si", 0.8333, 0.5, 0.1671], ["Si", 0.0, 0.8333, 0.1671], ["Si", 0.0, 0.3333, 0.1671], ["C", 1.0, 0.5, 0.1809], ["C", 0.1667, 0.8333, 0.1809], ["C", 0.0, 0.0, 0.1809], ["C", 0.1667, 0.3333, 0.1809], ["C", 0.3333, 0.6667, 0.1809], ["C", 0.3333, 0.1667, 0.1809], ["C", 0.5, 0.5, 0.1809], ["C", 0.6667, 0.8333, 0.1809], ["C", 0.5, 1.0, 0.1809], ["C", 0.6667, 0.3333, 0.1809], ["C", 0.8333, 0.6667, 0.1809], ["C", 0.8333, 0.1667, 0.1809], ["Si", 1.0, 0.5, 0.2228], ["Si", 0.1667, 0.8333, 0.2228], ["Si", 0.0, 0.0, 0.2228], ["Si", 0.1667, 0.3333, 0.2228], ["Si", 0.3333, 0.6667, 0.2228], ["Si", 0.3333, 0.1667, 0.2228], ["Si", 0.5, 0.5, 0.2228], ["Si", 0.6667, 0.8333, 0.2228], ["Si", 0.5, 1.0, 0.2228], ["Si", 0.6667, 0.3333, 0.2228], ["Si", 0.8333, 0.6667, 0.2228], ["Si", 0.8333, 0.1667, 0.2228], ["C", 0.1667, 0.6667, 0.2367], ["C", 0.3333, 0.0, 0.2367], ["C", 0.1667, 0.1667, 0.2367], ["C", 0.3333, 0.5, 0.2367], ["C", 0.5, 0.8333, 0.2367], ["C", 0.5, 0.3333, 0.2367], ["C", 0.6667, 0.6667, 0.2367], ["C", 0.8333, 0.0, 0.2367], ["C", 0.6667, 0.1667, 0.2367], ["C", 0.8333, 0.5, 0.2367], ["C", 0.0, 0.8333, 0.2367], ["C", 0.0, 0.3333, 0.2367], ["H", 0.1667, 0.6667, 0.2604], ["H", 0.3333, 0.0, 0.2604], ["H", 0.1667, 0.1667, 0.2604], ["H", 0.3333, 0.5, 0.2604], ["H", 0.5, 0.8333, 0.2604], ["H", 0.5, 0.3333, 0.2604], ["H", 0.6667, 0.6667, 0.2604], ["H", 0.8333, 0.0, 0.2604], ["H", 0.6667, 0.1667, 0.2604], ["H", 0.8333, 0.5, 0.2604], ["H", 0.0, 0.8333, 0.2604], ["H", 0.0, 0.3333, 0.2604], ["O", 0.1257, 0.1564, 0.6938], ["O", 0.0694, 0.7142, 0.8136], ["La", 0.8085, 0.9687, 0.8281], ["La", 0.1355, 0.7137, 0.68], ["O", 0.0076, 0.8093, 0.7133], ["La", 0.8847, 0.0517, 0.7479], ["O", 0.0327, 0.0041, 0.963], ["O", 0.8259, 0.1207, 0.7938], ["O", 0.6956, 0.9498, 0.9062], ["O", 0.0561, 0.0853, 0.8408], ["O", 0.5568, 0.9454, 0.8321], ["Si", 0.2844, 0.6765, 0.7337], ["O", 0.3963, 0.6191, 0.7432], ["O", 0.8087, 0.1486, 0.643], ["Si", 0.6622, 0.0111, 0.656], ["O", 0.861, 0.1798, 0.9628], ["O", 0.5203, 0.0103, 0.6424], ["O", 0.3717, 0.4229, 0.689], ["O", 0.6597, 0.8619, 0.6433], ["O", 0.5718, 0.717, 0.822], ["Si", 0.6222, 0.3665, 0.8144], ["La", 0.5181, 0.523, 0.8587], ["O", 0.1976, 0.6874, 0.916], ["La", 0.0215, 0.8018, 0.767], ["La", 0.7846, 0.5168, 0.9252], ["O", 0.8271, 0.8557, 0.7836], ["O", 0.761, 0.175, 0.8598], ["O", 0.8859, 0.3755, 0.9009], ["La", 0.0687, 0.6904, 0.8696], ["O", 0.65, 0.3919, 0.8503], ["La", 0.2849, 0.0895, 0.934], ["O", 0.6058, 0.6123, 0.9122], ["O", 0.5196, 0.4956, 0.6436], ["O", 0.4971, 0.9983, 0.9638], ["O", 0.8285, 0.6566, 0.6397], ["La", 0.327, 0.1143, 0.7198], ["Si", 0.4621, 0.7695, 0.8343], ["O", 0.6214, 0.922, 0.7474], ["O", 0.6573, 0.8295, 0.9624], ["O", 0.4222, 0.7016, 0.8672], ["Si", 0.1437, 0.1679, 0.6584], ["O", 0.0376, 0.2768, 0.8759], ["La", 0.5062, 0.1097, 0.8606], ["La", 0.2613, 0.2136, 0.7962], ["O", 0.1555, 0.6463, 0.7566], ["N", 0.3689, 0.837, 0.7147], ["La", 0.6128, 0.6471, 0.7662], ["O", 0.1374, 0.1286, 0.8999], ["La", 0.6773, 0.1359, 0.9297], ["Si", 0.1367, 0.1979, 0.8676], ["Si", 0.9082, 0.3191, 0.868], ["O", 0.7097, 0.7187, 0.707], ["Si", 0.8245, 0.5141, 0.6543], ["La", 0.8542, 0.8728, 0.9256], ["La", 0.5852, 0.0806, 0.7844], ["O", 0.3189, 0.7218, 0.8138], ["Si", 0.8356, 0.6744, 0.7124], ["N", 0.5469, 0.1197, 0.7348], ["La", 0.7448, 0.3618, 0.7272], ["N", 0.8489, 0.548, 0.69], ["O", 0.6495, 0.997, 0.6916], ["O", 0.1727, 0.8523, 0.6418], ["O", 0.1766, 0.8285, 0.9645], ["O", 0.6719, 0.3241, 0.9631], ["O", 0.1049, 0.0556, 0.7586], ["O", 0.1384, 0.307, 0.6431], ["O", 0.8337, 0.6797, 0.9633], ["O", 0.5279, 0.304, 0.6904], ["La", 0.0094, 0.4328, 0.7902], ["O", 0.438, 0.0383, 0.9073], ["O", 0.1656, 0.354, 0.783], ["O", 0.3125, 0.6755, 0.9651], ["O", 0.7366, 0.3534, 0.7927], ["O", 0.0178, 0.0208, 0.642], ["O", 0.5002, 0.5001, 0.9642], ["O", 0.3351, 0.493, 0.9172], ["O", 0.9275, 0.2963, 0.7419], ["O", 0.5579, 0.4705, 0.8056], ["O", 0.2769, 0.903, 0.8464], ["O", 0.6921, 0.3622, 0.6409], ["La", 0.4854, 0.6695, 0.6828], ["Si", 0.5411, 0.9696, 0.7218], ["N", 0.318, 0.2022, 0.6471], ["O", 0.2971, 0.3147, 0.8549], ["O", 0.2947, 0.9402, 0.7868], ["Si", 0.4455, 0.3538, 0.6676], ["La", 0.4687, 0.7674, 0.9188], ["La", 0.1977, 0.3601, 0.7289], ["O", 0.975, 0.5156, 0.6419], ["O", 0.2055, 0.5627, 0.7053], ["O", 0.1915, 0.32, 0.9662], ["N", 0.9118, 0.722, 0.8963], ["La", 0.0857, 0.3619, 0.9293], ["O", 0.4669, 0.3297, 0.9182], ["O", 0.3325, 0.6737, 0.6443], ["O", 0.3723, 0.2958, 0.7498], ["Si", 0.4675, 0.4742, 0.9291], ["Si", 0.1655, 0.6783, 0.9508], ["Si", 0.2437, 0.8269, 0.8136], ["N", 0.7972, 0.5968, 0.7474], ["N", 0.0181, 0.5232, 0.9612], ["O", 0.9809, 0.4515, 0.8452], ["O", 0.4807, 0.1994, 0.8134]]}, "structure_after_r2scan": {"lattice_angstrom": [[9.228, 5.328, 0.0], [-9.228, 5.328, 0.0], [0.0, 0.0, 45.209]], "sites_fractional": [["Si", 0.9964, 0.5032, 0.6048], ["Si", 0.1663, 0.8369, 0.6068], ["Si", 0.9998, 0.0011, 0.6053], ["Si", 0.1604, 0.3302, 0.6069], ["Si", 0.3305, 0.667, 0.6084], ["Si", 0.3295, 0.1714, 0.6079], ["Si", 0.5009, 0.4977, 0.607], ["Si", 0.6631, 0.8361, 0.6056], ["Si", 0.4975, 0.0011, 0.6055], ["Si", 0.6679, 0.3353, 0.604], ["Si", 0.8325, 0.6684, 0.6038], ["Si", 0.8295, 0.1656, 0.6063], ["C", 0.1657, 0.6679, 0.5928], ["C", 0.3329, 0.0049, 0.5933], ["C", 0.1647, 0.1677, 0.5914], ["C", 0.3318, 0.4986, 0.5944], ["C", 0.496, 0.8331, 0.5921], ["C", 0.4989, 0.3327, 0.5925], ["C", 0.6634, 0.6686, 0.593], ["C", 0.832, 0.0005, 0.5923], ["C", 0.6654, 0.1672, 0.5917], ["C", 0.8319, 0.5017, 0.5899], ["C", 0.999, 0.8351, 0.5919], ["C", 0.9963, 0.3342, 0.5933], ["Si", 0.1668, 0.667, 0.5509], ["Si", 0.3334, 0.0013, 0.5511], ["Si", 0.1668, 0.1669, 0.5504], ["Si", 0.333, 0.4995, 0.5515], ["Si", 0.4987, 0.8328, 0.5506], ["Si", 0.499, 0.3326, 0.5506], ["Si", 0.6655, 0.667, 0.5506], ["Si", 0.8331, 0.0001, 0.5505], ["Si", 0.6665, 0.1666, 0.5502], ["Si", 0.8334, 0.5003, 0.5494], ["Si", 0.0002, 0.8337, 0.5504], ["Si", 0.9992, 0.3331, 0.5508], ["C", 0.1667, 0.5, 0.5367], ["C", 0.3333, 0.8333, 0.5367], ["C", 0.1667, 1.0, 0.5367], ["C", 0.3333, 0.3333, 0.5367], ["C", 0.5, 0.6667, 0.5367], ["C", 0.5, 0.1667, 0.5367], ["C", 0.6667, 0.5, 0.5367], ["C", 0.8333, 0.8333, 0.5367], ["C", 0.6667, 1.0, 0.5367], ["C", 0.8333, 0.3333, 0.5367], ["C", 0.0, 0.6667, 0.5367], ["C", 0.0, 0.1667, 0.5367], ["Si", 0.1667, 0.5, 0.4948], ["Si", 0.3333, 0.8333, 0.4948], ["Si", 0.1667, 1.0, 0.4948], ["Si", 0.3333, 0.3333, 0.4948], ["Si", 0.5, 0.6667, 0.4948], ["Si", 0.5, 0.1667, 0.4948], ["Si", 0.6667, 0.5, 0.4948], ["Si", 0.8333, 0.8333, 0.4948], ["Si", 0.6667, 1.0, 0.4948], ["Si", 0.8333, 0.3333, 0.4948], ["Si", 0.0, 0.6667, 0.4948], ["Si", 0.0, 0.1667, 0.4948], ["C", 0.1667, 0.6667, 0.4808], ["C", 0.3333, 0.0, 0.4808], ["C", 0.1667, 0.1667, 0.4808], ["C", 0.3333, 0.5, 0.4808], ["C", 0.5, 0.8333, 0.4808], ["C", 0.5, 0.3333, 0.4808], ["C", 0.6667, 0.6667, 0.4808], ["C", 0.8333, 0.0, 0.4808], ["C", 0.6667, 0.1667, 0.4808], ["C", 0.8333, 0.5, 0.4808], ["C", 0.0, 0.8333, 0.4808], ["C", 0.0, 0.3333, 0.4808], ["Si", 0.1667, 0.6667, 0.4391], ["Si", 0.3333, 0.0, 0.4391], ["Si", 0.1667, 0.1667, 0.4391], ["Si", 0.3333, 0.5, 0.4391], ["Si", 0.5, 0.8333, 0.4391], ["Si", 0.5, 0.3333, 0.4391], ["Si", 0.6667, 0.6667, 0.4391], ["Si", 0.8333, 0.0, 0.4391], ["Si", 0.6667, 0.1667, 0.4391], ["Si", 0.8333, 0.5, 0.4391], ["Si", 0.0, 0.8333, 0.4391], ["Si", 0.0, 0.3333, 0.4391], ["C", 1.0, 0.5, 0.4253], ["C", 0.1667, 0.8333, 0.4253], ["C", 0.0, 0.0, 0.4253], ["C", 0.1667, 0.3333, 0.4253], ["C", 0.3333, 0.6667, 0.4253], ["C", 0.3333, 0.1667, 0.4253], ["C", 0.5, 0.5, 0.4253], ["C", 0.6667, 0.8333, 0.4253], ["C", 0.5, 1.0, 0.4253], ["C", 0.6667, 0.3333, 0.4253], ["C", 0.8333, 0.6667, 0.4253], ["C", 0.8333, 0.1667, 0.4253], ["Si", 1.0, 0.5, 0.3834], ["Si", 0.1667, 0.8333, 0.3834], ["Si", 0.0, 0.0, 0.3834], ["Si", 0.1667, 0.3333, 0.3834], ["Si", 0.3333, 0.6667, 0.3834], ["Si", 0.3333, 0.1667, 0.3834], ["Si", 0.5, 0.5, 0.3834], ["Si", 0.6667, 0.8333, 0.3834], ["Si", 0.5, 1.0, 0.3834], ["Si", 0.6667, 0.3333, 0.3834], ["Si", 0.8333, 0.6667, 0.3834], ["Si", 0.8333, 0.1667, 0.3834], ["C", 0.1667, 0.6667, 0.3694], ["C", 0.3333, 0.0, 0.3694], ["C", 0.1667, 0.1667, 0.3694], ["C", 0.3333, 0.5, 0.3694], ["C", 0.5, 0.8333, 0.3694], ["C", 0.5, 0.3333, 0.3694], ["C", 0.6667, 0.6667, 0.3694], ["C", 0.8333, 0.0, 0.3694], ["C", 0.6667, 0.1667, 0.3694], ["C", 0.8333, 0.5, 0.3694], ["C", 0.0, 0.8333, 0.3694], ["C", 0.0, 0.3333, 0.3694], ["H", 0.1667, 0.6667, 0.3458], ["H", 0.3333, 0.0, 0.3458], ["H", 0.1667, 0.1667, 0.3458], ["H", 0.3333, 0.5, 0.3458], ["H", 0.5, 0.8333, 0.3458], ["H", 0.5, 0.3333, 0.3458], ["H", 0.6667, 0.6667, 0.3458], ["H", 0.8333, 0.0, 0.3458], ["H", 0.6667, 0.1667, 0.3458], ["H", 0.8333, 0.5, 0.3458], ["H", 0.0, 0.8333, 0.3458], ["H", 0.0, 0.3333, 0.3458], ["Si", 0.0002, 0.498, 0.999], ["Si", 0.1641, 0.8279, 0.0013], ["Si", 0.0065, 0.9971, 0.9985], ["Si", 0.1722, 0.3322, 0.0011], ["Si", 0.3334, 0.667, 0.0016], ["Si", 0.3345, 0.1673, 0.0089], ["Si", 0.501, 0.5011, 0.9995], ["Si", 0.6664, 0.8318, 0.9976], ["Si", 0.5024, 0.9994, 0.9995], ["Si", 0.6718, 0.3286, 0.9985], ["Si", 0.8324, 0.6655, 0.9988], ["Si", 0.8423, 0.1662, 0.9988], ["C", 0.1665, 0.6649, 0.015], ["C", 0.333, 0.998, 0.0137], ["C", 0.1668, 0.1641, 0.0155], ["C", 0.3364, 0.5012, 0.0142], ["C", 0.5011, 0.8331, 0.0136], ["C", 0.5041, 0.3338, 0.0131], ["C", 0.6666, 0.6657, 0.0133], ["C", 0.8375, 0.9973, 0.0123], ["C", 0.671, 0.1638, 0.0134], ["C", 0.8334, 0.4983, 0.0131], ["C", 0.0005, 0.8304, 0.0139], ["C", 0.004, 0.3335, 0.0137], ["Si", 0.1655, 0.6656, 0.0561], ["Si", 0.3329, 0.9989, 0.0567], ["Si", 0.1653, 0.1657, 0.057], ["Si", 0.3342, 0.5011, 0.0557], ["Si", 0.5012, 0.8336, 0.0553], ["Si", 0.5018, 0.3346, 0.0562], ["Si", 0.6665, 0.667, 0.055], ["Si", 0.8337, 0.9989, 0.0546], ["Si", 0.6685, 0.1661, 0.055], ["Si", 0.8336, 0.4995, 0.0549], ["Si", 0.9991, 0.8321, 0.0554], ["Si", 0.0003, 0.3337, 0.0553], ["C", 0.1667, 0.5, 0.0695], ["C", 0.3333, 0.8333, 0.0695], ["C", 0.1667, 1.0, 0.0695], ["C", 0.3333, 0.3333, 0.0695], ["C", 0.5, 0.6667, 0.0695], ["C", 0.5, 0.1667, 0.0695], ["C", 0.6667, 0.5, 0.0695], ["C", 0.8333, 0.8333, 0.0695], ["C", 0.6667, 1.0, 0.0695], ["C", 0.8333, 0.3333, 0.0695], ["C", 0.0, 0.6667, 0.0695], ["C", 0.0, 0.1667, 0.0695], ["Si", 0.1667, 0.5, 0.1114], ["Si", 0.3333, 0.8333, 0.1114], ["Si", 0.1667, 1.0, 0.1114], ["Si", 0.3333, 0.3333, 0.1114], ["Si", 0.5, 0.6667, 0.1114], ["Si", 0.5, 0.1667, 0.1114], ["Si", 0.6667, 0.5, 0.1114], ["Si", 0.8333, 0.8333, 0.1114], ["Si", 0.6667, 1.0, 0.1114], ["Si", 0.8333, 0.3333, 0.1114], ["Si", 0.0, 0.6667, 0.1114], ["Si", 0.0, 0.1667, 0.1114], ["C", 0.1667, 0.6667, 0.1253], ["C", 0.3333, 0.0, 0.1253], ["C", 0.1667, 0.1667, 0.1253], ["C", 0.3333, 0.5, 0.1253], ["C", 0.5, 0.8333, 0.1253], ["C", 0.5, 0.3333, 0.1253], ["C", 0.6667, 0.6667, 0.1253], ["C", 0.8333, 0.0, 0.1253], ["C", 0.6667, 0.1667, 0.1253], ["C", 0.8333, 0.5, 0.1253], ["C", 0.0, 0.8333, 0.1253], ["C", 0.0, 0.3333, 0.1253], ["Si", 0.1667, 0.6667, 0.1671], ["Si", 0.3333, 0.0, 0.1671], ["Si", 0.1667, 0.1667, 0.1671], ["Si", 0.3333, 0.5, 0.1671], ["Si", 0.5, 0.8333, 0.1671], ["Si", 0.5, 0.3333, 0.1671], ["Si", 0.6667, 0.6667, 0.1671], ["Si", 0.8333, 0.0, 0.1671], ["Si", 0.6667, 0.1667, 0.1671], ["Si", 0.8333, 0.5, 0.1671], ["Si", 0.0, 0.8333, 0.1671], ["Si", 0.0, 0.3333, 0.1671], ["C", 1.0, 0.5, 0.1809], ["C", 0.1667, 0.8333, 0.1809], ["C", 0.0, 0.0, 0.1809], ["C", 0.1667, 0.3333, 0.1809], ["C", 0.3333, 0.6667, 0.1809], ["C", 0.3333, 0.1667, 0.1809], ["C", 0.5, 0.5, 0.1809], ["C", 0.6667, 0.8333, 0.1809], ["C", 0.5, 1.0, 0.1809], ["C", 0.6667, 0.3333, 0.1809], ["C", 0.8333, 0.6667, 0.1809], ["C", 0.8333, 0.1667, 0.1809], ["Si", 1.0, 0.5, 0.2228], ["Si", 0.1667, 0.8333, 0.2228], ["Si", 0.0, 0.0, 0.2228], ["Si", 0.1667, 0.3333, 0.2228], ["Si", 0.3333, 0.6667, 0.2228], ["Si", 0.3333, 0.1667, 0.2228], ["Si", 0.5, 0.5, 0.2228], ["Si", 0.6667, 0.8333, 0.2228], ["Si", 0.5, 1.0, 0.2228], ["Si", 0.6667, 0.3333, 0.2228], ["Si", 0.8333, 0.6667, 0.2228], ["Si", 0.8333, 0.1667, 0.2228], ["C", 0.1667, 0.6667, 0.2367], ["C", 0.3333, 0.0, 0.2367], ["C", 0.1667, 0.1667, 0.2367], ["C", 0.3333, 0.5, 0.2367], ["C", 0.5, 0.8333, 0.2367], ["C", 0.5, 0.3333, 0.2367], ["C", 0.6667, 0.6667, 0.2367], ["C", 0.8333, 0.0, 0.2367], ["C", 0.6667, 0.1667, 0.2367], ["C", 0.8333, 0.5, 0.2367], ["C", 0.0, 0.8333, 0.2367], ["C", 0.0, 0.3333, 0.2367], ["H", 0.1667, 0.6667, 0.2604], ["H", 0.3333, 0.0, 0.2604], ["H", 0.1667, 0.1667, 0.2604], ["H", 0.3333, 0.5, 0.2604], ["H", 0.5, 0.8333, 0.2604], ["H", 0.5, 0.3333, 0.2604], ["H", 0.6667, 0.6667, 0.2604], ["H", 0.8333, 0.0, 0.2604], ["H", 0.6667, 0.1667, 0.2604], ["H", 0.8333, 0.5, 0.2604], ["H", 0.0, 0.8333, 0.2604], ["H", 0.0, 0.3333, 0.2604], ["O", 0.1226, 0.1466, 0.6931], ["O", 0.0595, 0.697, 0.8133], ["La", 0.7962, 0.9479, 0.8267], ["La", 0.1297, 0.6995, 0.6795], ["O", 0.0027, 0.7948, 0.7127], ["La", 0.8749, 0.033, 0.7469], ["O", 0.0378, 0.001, 0.9633], ["O", 0.8156, 0.1022, 0.7923], ["O", 0.6924, 0.9302, 0.9051], ["O", 0.0408, 0.0552, 0.8402], ["O", 0.5463, 0.9222, 0.8306], ["Si", 0.2743, 0.6592, 0.7334], ["O", 0.3868, 0.6019, 0.7426], ["O", 0.8044, 0.1419, 0.6429], ["Si", 0.6583, 0.0027, 0.6557], ["O", 0.8612, 0.1751, 0.9627], ["O", 0.5184, 0.0049, 0.6419], ["O", 0.3679, 0.4142, 0.6888], ["O", 0.657, 0.8553, 0.6426], ["O", 0.5561, 0.6899, 0.8213], ["Si", 0.611, 0.3451, 0.8145], ["La", 0.4964, 0.494, 0.8577], ["O", 0.1957, 0.6648, 0.916], ["La", 0.0086, 0.7819, 0.7668], ["La", 0.7912, 0.5053, 0.9254], ["O", 0.8151, 0.8344, 0.7825], ["O", 0.7603, 0.153, 0.8566], ["O", 0.8724, 0.3425, 0.9006], ["La", 0.073, 0.6727, 0.869], ["O", 0.6398, 0.3725, 0.8504], ["La", 0.2745, 0.0517, 0.9309], ["O", 0.603, 0.5786, 0.9104], ["O", 0.5175, 0.4887, 0.6436], ["O", 0.4874, 0.0001, 0.964], ["O", 0.8282, 0.6494, 0.6396], ["La", 0.3137, 0.093, 0.7196], ["Si", 0.4491, 0.7465, 0.8332], ["O", 0.6119, 0.9027, 0.7462], ["O", 0.6573, 0.8311, 0.962], ["O", 0.4075, 0.6804, 0.8664], ["Si", 0.141, 0.1621, 0.6578], ["O", 0.0297, 0.2476, 0.877], ["La", 0.5067, 0.089, 0.8596], ["La", 0.2512, 0.1893, 0.7955], ["O", 0.1458, 0.6271, 0.7565], ["N", 0.3607, 0.8184, 0.7137], ["La", 0.6011, 0.6248, 0.7661], ["O", 0.1222, 0.0873, 0.8988], ["La", 0.6734, 0.1137, 0.9304], ["Si", 0.1225, 0.1636, 0.8674], ["Si", 0.9042, 0.2932, 0.8677], ["O", 0.7071, 0.7074, 0.7051], ["Si", 0.8214, 0.5053, 0.6539], ["La", 0.8596, 0.8617, 0.9256], ["La", 0.5761, 0.0627, 0.7833], ["O", 0.3068, 0.7011, 0.8127], ["Si", 0.8297, 0.6606, 0.7117], ["N", 0.5371, 0.1025, 0.7339], ["La", 0.7356, 0.3458, 0.7264], ["N", 0.8452, 0.5353, 0.6895], ["O", 0.6413, 0.9823, 0.691], ["O", 0.1703, 0.8463, 0.6419], ["O", 0.1735, 0.817, 0.9641], ["O", 0.6736, 0.3194, 0.963], ["O", 0.0962, 0.0345, 0.7576], ["O", 0.1335, 0.3006, 0.6428], ["O", 0.8313, 0.6741, 0.9632], ["O", 0.5218, 0.291, 0.6896], ["La", 0.998, 0.4093, 0.79], ["O", 0.4301, 0.0021, 0.906], ["O", 0.1535, 0.3294, 0.7824], ["O", 0.3132, 0.6694, 0.9649], ["O", 0.7276, 0.3371, 0.7926], ["O", 0.0144, 0.0162, 0.6415], ["O", 0.4973, 0.4968, 0.9636], ["O", 0.3338, 0.4716, 0.9152], ["O", 0.9175, 0.2779, 0.7408], ["O", 0.5405, 0.4433, 0.8052], ["O", 0.2726, 0.8863, 0.8454], ["O", 0.6889, 0.3556, 0.6402], ["La", 0.4803, 0.6604, 0.6831], ["Si", 0.5316, 0.9523, 0.7212], ["N", 0.3142, 0.1983, 0.6461], ["O", 0.2832, 0.2796, 0.855], ["O", 0.2841, 0.922, 0.7858], ["Si", 0.4415, 0.3451, 0.6675], ["La", 0.4661, 0.7459, 0.9173], ["La", 0.1895, 0.3453, 0.7288], ["O", 0.9718, 0.5069, 0.6413], ["O", 0.1949, 0.5456, 0.7049], ["O", 0.1904, 0.3167, 0.9664], ["N", 0.9323, 0.7143, 0.8999], ["La", 0.0842, 0.3536, 0.929], ["O", 0.4479, 0.2951, 0.9219], ["O", 0.3302, 0.668, 0.6441], ["O", 0.363, 0.2765, 0.7493], ["Si", 0.4626, 0.4502, 0.9289], ["Si", 0.1643, 0.6665, 0.9507], ["Si", 0.2343, 0.8088, 0.8126], ["N", 0.7872, 0.5807, 0.7463], ["N", 0.0162, 0.5136, 0.9611], ["O", 0.9829, 0.43, 0.846], ["O", 0.4725, 0.1766, 0.8137]]}, "definitions": "The barrier for holes is the channel's valence edge less the insulator's, and that for electrons is the insulator's conduction edge less the channel's. By our own rule, the glass's valence edge passes over one filled level for every 20 anions, which in oxides usually puts it 0.2 to 0.7 eV under the highest, and with nitrogen can put it further. Its conduction edge passes over up to as many empty levels that are spread over fewer than ten atoms.", "run_times": ["r²SCAN and HSE06 on the channel's crystal (8 atoms): 8 s on 16 vCPUs (Intel Xeon).", "melt, quench and vibrations of the glass with PET-MAD, 6 runs (105 atoms): 1,453 to 2,570 s each on 4 vCPUs (AMD EPYC, Intel Xeon).", "r²SCAN relaxation of the glass in the DFT code, 6 runs (105 atoms): 165 to 677 s each on 16 vCPUs (AMD EPYC).", "levels of the glass in the DFT code, once with HSE06 and twice with dielectric-dependent PBE0, 6 runs (105 atoms): 251 to 598 s each on 16 vCPUs (AMD EPYC, Intel Xeon).", "melt and quench of the insulator on the channel with PET-MAD, 10 runs (271 atoms): 1,059 to 2,061 s each on 16 vCPUs (AMD EPYC).", "r²SCAN relaxation of the stack in the DFT code, 10 runs (367 atoms): 208 to 428 s each on 16 vCPUs (AMD EPYC, Intel Xeon)."]}